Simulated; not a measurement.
{"formula": "Mg2SnS4", "space_group": "P4_122", "property": "band gap", "method": {"name": "HSE06, without phonons or spin–orbit coupling, but for the values that name the coupling", "program": "dft", "known_error": "In our tests on 150 semiconductors to which it gave 1 to 4 eV, HSE06 missed the measured gap by 0.3 eV on average, and was up to about 1 eV too narrow in ionic ones."}, "notes": ["HSE06's band edges were sought on its k-mesh, at points where the ground state's bands lie at or near their edges, and where its own levels pointed to a narrower gap. So a place that symmetry doesn't fix is usually taken from those bands, and is only rough.", "The change that spin–orbit coupling makes to the gap is from HSE06 made self-consistent with it.", "Coordinates of k are in the reciprocal axes of the conventional cell."], "values": {"band_gap_eV": 2.47, "gap_type": "indirect", "valence_top_at": "X", "conduction_bottom_at": "near k = (0, 0, 0.11)", "least_direct_gap_eV": 2.56, "least_direct_gap_at": "Γ", "band_gap_with_spin_orbit_eV": 2.47, "least_direct_gap_with_spin_orbit_eV": 2.55}, "measured": ["Measured on Mg2SnS4 (orthorhombic, Pnma): band gap 2.05 eV (approximate)."], "structure": {"cell": {"a": 7.545, "c": 10.619}, "sites": [["Mg", "4a", 0, 0.2401, 0], ["Mg", "4c", 0.2529, 0.2529, 0.375], ["Sn", "4b", 0.5, 0.236, 0], ["S", "8d", 0.0136, 0.252, 0.7554], ["S", "8d", 0.253, 0.4789, 0.9913]], "relaxed_in": "r²SCAN", "starting_structure": "a calculated one from the Alexandria database"}, "ground_state": {"method": "r²SCAN", "program": "dft", "energy_above_hull_meV_per_atom": 12, "band_gap_eV": 1.91, "band_gap_with_spin_orbit_eV": 1.91, "magnetic_order": "none"}, "run_times": {"this_property": ["HSE06 single point with band energies, 2 runs (28 atoms): 23 s (8 k-points, bands at 1 k-point) and 68 s (3×3×3 k-mesh, bands at 7 k-points) on 16 vCPUs (Intel Xeon).", "HSE06+SOC single point with band energies (28 atoms, 8 k-points, bands at 1 k-point): 82 s on 32 vCPUs (AMD EPYC).", "Together these used 68 vCPU-minutes."]}}